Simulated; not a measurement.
{"formula": "YSc3Se6", "space_group": "P2_1/m", "property": "point defect", "of": {"defect": "interstitial H"}, "method": {"name": "HSE06 supercell at one k-point, with the atoms held where r²SCAN left them after a search in PBEsol, and corrected for its size", "program": "VASP 6.6.1, with our DFT code for the band gap and the permittivities, and pydefect 0.10.1 for the correction", "known_error": "Hydrogen's levels were 0.09 eV from measured ones on average in eight semiconductors."}, "notes": ["Charges from +1 to −1 were calculated, in a supercell of 60 atoms whose images lie 11.4 Å apart. There, at one mean-value k-point, away from Γ, VASP relaxed eleven defect structures with PBEsol, and then, with r²SCAN, the best at each charge that the defect held. A relaxation stops, often at its first step in the second functional, once it is predicted to gain under 4 meV more in the first or 8 meV in the second, and that gain is counted. One that runs out of steps may have up to 50 meV left. The size correction (after Kumagai and Oba) uses a static permittivity of 18 to 22 by axis.", "Only its likeliest places were calculated, so a lower one may have been missed. Only the nearest neighbours are listed, so longer bonds may be left out.", "A shallow level's depth isn't the hybrid's own, since the model takes its mass and permittivity from the study in r²SCAN."], "caution": "Some of these results are doubtful; see the notes after them.", "structure": {"cell": {"a": 11.561, "b": 3.909, "c": 11.381, "beta": 112.37}, "sites": [["Y", "2e", 0.0491, 0.25, 0.2056], ["Sc", "2e", 0.1662, 0.25, 0.5957], ["Sc", "2e", 0.437, 0.25, 0.338], ["Sc", "2e", 0.7058, 0.25, 0.9802], ["Se", "2e", 0.1064, 0.25, 0.9684], ["Se", "2e", 0.3923, 0.25, 0.5616], ["Se", "2e", 0.4534, 0.25, 0.113], ["Se", "2e", 0.7418, 0.25, 0.757], ["Se", "2e", 0.7911, 0.25, 0.2385], ["Se", "2e", 0.9264, 0.25, 0.5878]], "relaxed_in": "r²SCAN", "starting_structure": "a calculated one from the Alexandria database"}, "values": {"host_band_gap_eV": 1.17, "stable_charges": [1, 0], "transition_levels": [{"charges": "+1/0", "above_valence_band_eV": 1.14, "below_conduction_band_eV": 0.03, "kind": "shallow donor"}]}, "ground_state": {"method": "r²SCAN", "program": "our DFT code", "energy_above_hull_meV_per_atom": 38, "magnetic_order": "none"}, "notes_on_the_results": {"notes": ["VASP then ran HSE06 on three of the defect's structures and on the perfect cell, with the atoms held. Those are the states that were stable in r²SCAN or might become so, and the hybrid hasn't tested any other charge. The valence-band top is the perfect cell's highest level, moved by r²SCAN's step from its k-point to the true top, and the gap of 1.2 eV is HSE06's by our DFT code.", "As the Fermi level rises through the gap, the defect's charge goes from +1 to 0. (+1/0) is shallow: no deeper state of its electron was found, and a hydrogen-like model with a calculated band mass of 0.8 free-electron masses binds it by roughly 0.028 eV. No negative state was found to be stable in the gap (though the crossing (+1/−1) lies only 0.11 eV inside the conduction band).", "Counting from the valence-band top, the study from r²SCAN's energies, in the same gap, has (+1/0) shallow, about 0.028 eV from the conduction-band bottom by a hydrogen-like model.", "At a charge of +1, it has 1 Se at 1.51 Å.", "In HSE06 some of the charge is in a band at a charge of 0, so that state is left out.", "These further numbers aren't settled. A state at a charge of 0 isn't counted, since some of the charge is in a band. If it is counted, then by HSE06's own states, at +1, 0 and −1, (+1/0) lies 0.05 eV inside the conduction band. The energy of so spread an electron depends on the cell. At its one k-point, the perfect crystal's lowest empty level lies 0.28 eV above the conduction-band bottom, and the electron gains up to 0.09 eV by exchange with itself.", "The remaining notes are on the crystal's structure and ground state.", "At its size, the gap in r²SCAN is typically 20 to 40% too narrow, by our tests, and can be under half the real one."]}, "run_times": {"this_property": ["Our DFT code, r²SCAN single point (20 atoms, 24 k-points): 44 s on 4 vCPUs (Intel Xeon).", "Our DFT code, HSE06 single point (20 atoms, 48 k-points): 3.9 min on 32 vCPUs (Intel Xeon).", "Our DFT code, r²SCAN single point with band energies (20 atoms, 48 k-points, bands at 4 k-points): 11 s on 16 vCPUs (AMD EPYC).", "Our DFT code, r²SCAN DFPT Γ-point phonons, permittivity and Born charges with their ground state (20 atoms, 90 k-points, further k-points of its own for the field's response): 5.5 min on 16 vCPUs (AMD EPYC).", "pydefect, finite-size charge corrections, 13 runs: 2 to 3 s each on 4 vCPUs, summing to 28 s.", "Its runs, timed or not, include those on the perfect crystal, and the semilocal search for the defect's structures."]}}